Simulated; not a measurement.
{"material": "amorphous Al₀.₉Ti₀.₁O₀.₉₄N₀.₄ on GaSb", "family": "amorphous insulators on silicon, germanium and other cubic channels", "design": {"channel": "GaSb", "host": "Al", "guest": "Ti", "share": 0.1, "nitrogen": 0.3}, "what": "one cell of amorphous Al₀.₉Ti₀.₁O₀.₉₄N₀.₄", "formula": "Al47Ti5N21O49", "method": "Quenched from the melt with the learned potential PET-MAD, which also gave the vibrations, and relaxed with its cell in r²SCAN (our DFT code). The gap with vibrations is from one snapshot, so its difference from the gap at rest is noisy. A gap is at Γ. It passes over one filled level for every 20 anions, and up to as many empty ones that are spread over fewer than ten atoms. Our DFT code is version 0.2.0, and VASP is version 6.6.1, in our patched build r10. PET-MAD gives forces in two ways, as the gradient of its energy and by a quicker direct prediction, which needn't agree with it. This cell was quenched with the gradient, and the glasses in the method's own check against measurements with the direct forces. The optical permittivity is from r²SCAN in VASP.", "check_against_measurements": {"summary": "This method failed its check, against internal photoemission from one group on 12 channels and photoemission from seven groups on silicon. Between channels, a change in the insulator's conduction edge over the channel's valence edge was 0.68 eV off (root mean square), where 0.5 was allowed and predicting no change gives 0.70. A change of insulator was 0.69 eV off for electrons, against 0.64, and 0.87 for holes, against 0.92. Without silica, both were about twice as far off as predicting no change. Against internal photoemission, the conduction edges of insulators other than silica lay 0.5 eV too low on silicon, on average, and 0.5 eV too high on germanium. Barriers for holes were 0.7 eV too high on average, and Al₂O₃'s and HfO₂'s on silicon 0.9 to 2.3 eV too high. Nine of the alloy channels weren't compared, SiGe among them. The channel's gap, which the barrier for electrons subtracts, is unchecked, as are the density, the permittivity and the bonds.", "properties": {}}, "caveats": ["By our own rule, a cell is partly crystallised if its cations' strongest Bragg peak is over half a perfect crystal's. Glassy ones have 0.15 to 0.4 of it, and some lie between.", "The hybrid's gaps of these glasses can miss those of real films by about 2 eV either way. Silica's is 9.9 eV against a measured 8.9 (Afanas'ev and Stesmans, 2000)."], "quench_ps": 13.8, "partly_crystallised": false, "density_g_cm3": 3.178, "optical_permittivity_zz": 3.576, "gap_ev": {"r2scan": 3.452, "hse06": 4.524, "dielectric_dependent_pbe0": 5.543, "dielectric_dependent_pbe0_with_vibrations": 5.298}, "cations": {"Al": {"anions_around": 4.319, "median_bond_angstrom": 1.85}, "Ti": {"anions_around": 5.2, "median_bond_angstrom": 1.947}}, "largest_force_left_ev_angstrom": 0.056, "structure_from_learned_potential": {"lattice_angstrom": [[11.041, 0.0, 0.0], [0.0, 11.041, 0.0], [0.0, 0.0, 11.041]], "sites_fractional": [["Ti", 0.2449, 0.8216, 0.4815], ["O", 0.3157, 0.4118, 0.0687], ["N", 0.5006, 0.2865, 0.8987], ["O", 0.589, 0.4768, 0.0858], ["Al", 0.7256, 0.999, 0.9923], ["O", 0.0141, 0.0124, 0.0802], ["O", 0.7473, 0.3063, 0.8092], ["Al", 0.5166, 0.4161, 0.7831], ["Al", 0.5907, 0.0153, 0.6893], ["Al", 0.1084, 0.9672, 0.6798], ["O", 0.6107, 0.1828, 0.6821], ["O", 0.1054, 0.114, 0.6144], ["O", 0.4239, 0.5511, 0.5338], ["Al", 0.2557, 0.5616, 0.1448], ["O", 0.0622, 0.3387, 0.6744], ["Al", 0.9701, 0.6487, 0.2193], ["N", 0.9778, 0.7439, 0.0175], ["Al", 0.9017, 0.0048, 0.227], ["N", 0.4262, 0.7874, 0.4563], ["Al", 0.0504, 0.5014, 0.7089], ["O", 0.7328, 0.3592, 0.2542], ["N", 0.5064, 0.026, 0.2903], ["O", 0.2068, 0.8672, 0.0981], ["Al", 0.4792, 0.3629, 0.0493], ["O", 0.3389, 0.7103, 0.7383], ["N", 0.625, 0.6575, 0.5837], ["Al", 0.0081, 0.9022, 0.9565], ["O", 0.1947, 0.6675, 0.4758], ["O", 0.2175, 0.4868, 0.6719], ["N", 0.9867, 0.2998, 0.405], ["Al", 0.2585, 0.4484, 0.9162], ["Al", 0.7947, 0.2694, 0.1248], ["O", 0.9057, 0.4679, 0.7803], ["O", 0.7185, 0.169, 0.0236], ["Al", 0.0824, 0.6422, 0.9406], ["Al", 0.0827, 0.1511, 0.011], ["O", 0.6329, 0.5218, 0.8109], ["N", 0.2654, 0.9311, 0.6142], ["Al", 0.07, 0.4472, 0.3434], ["O", 0.2429, 0.9085, 0.3467], ["Al", 0.7909, 0.5801, 0.798], ["Ti", 0.1275, 0.9105, 0.231], ["N", 0.0962, 0.5259, 0.1855], ["Ti", 0.7459, 0.7988, 0.2851], ["Al", 0.4589, 0.1757, 0.2892], ["N", 0.7424, 0.9477, 0.6374], ["Al", 0.331, 0.083, 0.6129], ["O", 0.0974, 0.4726, 0.9366], ["Al", 0.5434, 0.8501, 0.9148], ["O", 0.5891, 0.5592, 0.3471], ["Al", 0.7453, 0.0235, 0.4872], ["Al", 0.5936, 0.5068, 0.5111], ["O", 0.3694, 0.854, 0.9282], ["O", 0.2461, 0.6282, 0.9878], ["O", 0.5156, 0.6932, 0.9593], ["N", 0.8279, 0.7304, 0.7232], ["Al", 0.2664, 0.5419, 0.5301], ["Al", 0.9559, 0.8454, 0.4381], ["O", 0.8312, 0.7306, 0.4576], ["O", 0.9977, 0.226, 0.9043], ["O", 0.7102, 0.8296, 0.9303], ["N", 0.3257, 0.2482, 0.5839], ["O", 0.729, 0.185, 0.4679], ["O", 0.0753, 0.6507, 0.7824], ["Al", 0.9867, 0.7236, 0.6684], ["Al", 0.3707, 0.6729, 0.8925], ["O", 0.4794, 0.2866, 0.4072], ["N", 0.7647, 0.9197, 0.1593], ["O", 0.3666, 0.0738, 0.7761], ["Al", 0.2732, 0.2366, 0.1411], ["Al", 0.5049, 0.2272, 0.5612], ["O", 0.652, 0.0405, 0.8454], ["Al", 0.8621, 0.5637, 0.4864], ["Al", 0.7284, 0.2925, 0.6365], ["Al", 0.3148, 0.3009, 0.4265], ["N", 0.5171, 0.8623, 0.737], ["O", 0.2899, 0.2055, 0.3018], ["O", 0.5581, 0.9614, 0.0311], ["N", 0.9992, 0.8056, 0.28], ["Ti", 0.3481, 0.8837, 0.756], ["O", 0.3985, 0.5084, 0.8571], ["O", 0.5757, 0.7804, 0.238], ["Al", 0.7299, 0.7853, 0.5803], ["Al", 0.0081, 0.2295, 0.5656], ["O", 0.8702, 0.1658, 0.2218], ["Al", 0.6189, 0.575, 0.9611], ["Al", 0.221, 0.3242, 0.6844], ["O", 0.6572, 0.8872, 0.4338], ["N", 0.0365, 0.8526, 0.5796], ["O", 0.7723, 0.606, 0.9569], ["Al", 0.5755, 0.9342, 0.1819], ["O", 0.9457, 0.5474, 0.3525], ["N", 0.4855, 0.0545, 0.5498], ["N", 0.1359, 0.9341, 0.8483], ["O", 0.8799, 0.3876, 0.0711], ["N", 0.1042, 0.2658, 0.1399], ["O", 0.555, 0.3824, 0.6265], ["O", 0.2596, 0.3079, 0.8365], ["N", 0.7563, 0.4318, 0.51], ["Al", 0.7899, 0.8849, 0.7881], ["Al", 0.5011, 0.9409, 0.43], ["Al", 0.0234, 0.2032, 0.2724], ["Al", 0.6473, 0.2007, 0.8725], ["N", 0.7896, 0.6534, 0.1948], ["O", 0.8609, 0.9688, 0.3886], ["O", 0.2171, 0.4286, 0.4196], ["O", 0.4488, 0.2479, 0.1491], ["N", 0.2607, 0.1233, 0.011], ["O", 0.055, 0.0509, 0.2968], ["O", 0.9844, 0.5813, 0.5856], ["Al", 0.6854, 0.5131, 0.2228], ["Al", 0.2504, 0.9558, 0.9755], ["O", 0.3617, 0.6201, 0.2376], ["Ti", 0.475, 0.7124, 0.6082], ["Al", 0.8121, 0.7377, 0.0373], ["Al", 0.8029, 0.3122, 0.3963], ["Al", 0.0341, 0.4045, 0.0741], ["Al", 0.3569, 0.1873, 0.886], ["Al", 0.9102, 0.3009, 0.7985], ["Al", 0.4754, 0.6806, 0.3247], ["O", 0.8739, 0.969, 0.896], ["O", 0.8747, 0.2253, 0.6505]]}, "structure_after_r2scan": {"lattice_angstrom": [[11.435, 0.038, 0.064], [0.038, 10.832, 0.191], [0.064, 0.191, 10.909]], "sites_fractional": [["Ti", 0.2632, 0.8331, 0.467], ["O", 0.3161, 0.417, 0.0689], ["N", 0.5004, 0.2851, 0.8976], ["O", 0.5836, 0.4733, 0.0901], ["Al", 0.726, 0.9976, 0.9944], ["O", 0.0105, 0.0077, 0.0858], ["O", 0.7515, 0.2943, 0.7971], ["Al", 0.5133, 0.4209, 0.7803], ["Al", 0.6025, 0.0211, 0.6909], ["Al", 0.1081, 0.9543, 0.6811], ["O", 0.6181, 0.1853, 0.6531], ["O", 0.1265, 0.1129, 0.6109], ["O", 0.4001, 0.5554, 0.5179], ["Al", 0.2574, 0.5661, 0.1428], ["O", 0.0703, 0.3405, 0.6753], ["Al", 0.9731, 0.6518, 0.2082], ["N", 0.9705, 0.7344, 0.0266], ["Al", 0.9021, 0.004, 0.2259], ["N", 0.4297, 0.7915, 0.4481], ["Al", 0.0487, 0.5024, 0.7217], ["O", 0.7407, 0.3609, 0.2525], ["N", 0.5177, 0.0342, 0.3009], ["O", 0.1973, 0.8564, 0.0883], ["Al", 0.4734, 0.3645, 0.0491], ["O", 0.3578, 0.7204, 0.7283], ["N", 0.6153, 0.6482, 0.5818], ["Al", 0.9991, 0.901, 0.9606], ["O", 0.1872, 0.6891, 0.4725], ["O", 0.2113, 0.5019, 0.678], ["N", 0.9947, 0.2995, 0.4045], ["Al", 0.2624, 0.46, 0.9136], ["Al", 0.8029, 0.2743, 0.1244], ["O", 0.907, 0.46, 0.7892], ["O", 0.7224, 0.1747, 0.0301], ["Al", 0.0839, 0.6473, 0.9429], ["Al", 0.0879, 0.1456, 0.0105], ["O", 0.6334, 0.5129, 0.8163], ["N", 0.2593, 0.9245, 0.6105], ["Al", 0.0716, 0.4482, 0.3379], ["O", 0.2463, 0.9235, 0.3295], ["Al", 0.7877, 0.5646, 0.8061], ["Ti", 0.1251, 0.909, 0.2237], ["N", 0.1004, 0.5281, 0.1783], ["Ti", 0.7434, 0.7991, 0.2909], ["Al", 0.4538, 0.1796, 0.2928], ["N", 0.744, 0.9451, 0.6405], ["Al", 0.2959, 0.093, 0.6093], ["O", 0.1036, 0.4739, 0.9287], ["Al", 0.5446, 0.8527, 0.922], ["O", 0.5852, 0.5501, 0.3475], ["Al", 0.7577, 0.0134, 0.487], ["Al", 0.6108, 0.4953, 0.5101], ["O", 0.3678, 0.8607, 0.9123], ["O", 0.2465, 0.6322, 0.9776], ["O", 0.5104, 0.6945, 0.9633], ["N", 0.8161, 0.7185, 0.7283], ["Al", 0.2474, 0.5549, 0.5272], ["Al", 0.9585, 0.8368, 0.4389], ["O", 0.8275, 0.723, 0.4613], ["O", 0.9986, 0.2215, 0.9078], ["O", 0.7066, 0.8265, 0.9391], ["N", 0.3215, 0.261, 0.5847], ["O", 0.7602, 0.1758, 0.4672], ["O", 0.063, 0.6579, 0.7854], ["Al", 0.9702, 0.7234, 0.672], ["Al", 0.3732, 0.6842, 0.8866], ["O", 0.4763, 0.2889, 0.4089], ["N", 0.7622, 0.9262, 0.1629], ["O", 0.3419, 0.078, 0.7772], ["Al", 0.2709, 0.2309, 0.1427], ["Al", 0.4903, 0.2314, 0.5693], ["O", 0.6557, 0.0532, 0.8473], ["Al", 0.8693, 0.5575, 0.4862], ["Al", 0.7497, 0.268, 0.6231], ["Al", 0.3174, 0.3178, 0.4256], ["N", 0.5378, 0.8696, 0.7489], ["O", 0.2913, 0.2142, 0.3077], ["O", 0.5581, 0.965, 0.035], ["N", 0.0078, 0.8003, 0.2817], ["Ti", 0.3822, 0.9057, 0.7346], ["O", 0.4021, 0.5152, 0.8548], ["O", 0.58, 0.782, 0.2416], ["Al", 0.721, 0.7772, 0.5855], ["Al", 0.0233, 0.2299, 0.5679], ["O", 0.877, 0.1701, 0.2252], ["Al", 0.6124, 0.5754, 0.9617], ["Al", 0.2236, 0.3369, 0.6887], ["O", 0.6567, 0.8846, 0.4438], ["N", 0.0108, 0.8626, 0.5896], ["O", 0.7628, 0.5966, 0.9639], ["Al", 0.5795, 0.942, 0.1885], ["O", 0.9495, 0.5465, 0.3491], ["N", 0.4642, 0.0475, 0.5709], ["N", 0.1187, 0.9372, 0.8528], ["O", 0.892, 0.3902, 0.069], ["N", 0.1083, 0.2609, 0.1389], ["O", 0.5339, 0.3926, 0.6229], ["O", 0.2661, 0.3156, 0.8404], ["N", 0.7646, 0.4218, 0.5104], ["Al", 0.7864, 0.8765, 0.7911], ["Al", 0.5071, 0.9461, 0.4427], ["Al", 0.0272, 0.1994, 0.2742], ["Al", 0.6498, 0.2093, 0.885], ["N", 0.7862, 0.654, 0.2005], ["O", 0.8557, 0.9504, 0.3802], ["O", 0.2103, 0.4389, 0.4181], ["O", 0.44, 0.2408, 0.1443], ["N", 0.2576, 0.1162, 0.0141], ["O", 0.0476, 0.0436, 0.3042], ["O", 0.9825, 0.5793, 0.59], ["Al", 0.6831, 0.5129, 0.2234], ["Al", 0.2425, 0.9495, 0.961], ["O", 0.3633, 0.6225, 0.233], ["Ti", 0.4628, 0.6878, 0.5936], ["Al", 0.8077, 0.7277, 0.0388], ["Al", 0.8195, 0.3076, 0.3886], ["Al", 0.041, 0.4031, 0.0688], ["Al", 0.3548, 0.1873, 0.89], ["Al", 0.9097, 0.2918, 0.8007], ["Al", 0.4756, 0.6774, 0.3209], ["O", 0.8659, 0.9622, 0.9009], ["O", 0.8943, 0.2141, 0.6541]]}, "run_times": ["r²SCAN and HSE06 on the channel's crystal in our DFT code (8 atoms): 64 s on 16 vCPUs (AMD EPYC).", "melt and quench of the insulator on the channel with PET-MAD, 10 runs (291 atoms): 600 to 1,730 s each on 16 vCPUs (AMD EPYC, Intel Xeon).", "r²SCAN relaxation of the stack in our DFT code, 10 runs (291 atoms): 300 to 833 s each on 16 vCPUs (AMD EPYC, Intel Xeon).", "melt, quench and vibrations of the glass with PET-MAD, on its energy's gradient, 6 runs (122 atoms): 3,629 to 4,636 s each on 4 vCPUs (AMD EPYC).", "r²SCAN relaxation of the glass in our DFT code, 6 runs (122 atoms): 87 to 305 s each on 16 vCPUs (AMD EPYC, Intel Xeon).", "levels of the glass in our DFT code, once with HSE06 and twice with dielectric-dependent PBE0, 6 runs (122 atoms): 196 to 370 s each on 16 vCPUs (AMD EPYC, Intel Xeon)."]}